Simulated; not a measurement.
{"material": "amorphous Sc₂Zr₂O₇ on monolayer WSe₂", "family": "amorphous insulators on monolayer channels", "design": {"channel": "WSe2", "host": "Sc", "guest": "Zr", "share": 0.5, "nitrogen": 0}, "what": "one periodic stack of partly crystallised Sc₂Zr₂O₇ and monolayer WSe₂, with two interfaces", "formula": "Sc22W12Zr22H8O81Se24", "method": "A stack is periodic, with one perfect trigonal prismatic sheet of 12 formula units between the two faces of a film of the insulator. The film was melted and quenched alone by the learned potential PET-MAD, with every mass set to 25 u, and four hydrogens on each face, which extra anions balance (two H₂O in an oxide). Restraints kept it within 21 Å, the anions apart, and each hydrogen on an anion near its face. That potential, with D3's dispersion, laid the sheet on the film and set the stack's height. Then r²SCAN+rVV10 relaxed its atoms for up to about eight steps at Γ, and r²SCAN at one other k-point lined up the sheet and the film's middle by the potentials at their atoms. The insulator's edges are medians over 6 cells of the glass alone, which PET-MAD quenched and r²SCAN relaxed. They are from PBE0 with 1/ε∞ of exact exchange, in one snapshot of PET-MAD's zero-point and 300 K vibrations. The sheet is cut from the 2H crystal, as r²SCAN+rVV10 relaxes that. Its edges are the free sheet's in HSE06, each moved as spin–orbit coupling moves r²SCAN's. The code is our DFT code, but for the crystal, the spin–orbit shifts and the glass's ε∞, which are VASP's.", "check_against_measurements": {"summary": "This method failed its check, against 20 barriers for holes by photoemission on MoS₂ and WS₂ of one or more layers. A change of insulator was 1.31 eV off (root mean square), where 0.5 was allowed and predicting no change gives 1.28. The values were 1.0 eV off, and the worst, one each of TiO₂ and ZnO, 2.5 eV. Three changes of channel on silica were 0.95 eV off, against 0.57. Six conduction edges by internal photoemission were from 0.4 eV too low to 1.4 eV too high. These figures are from before hydrogen was tethered to the anions in the melt. The channel's gap, which the barrier for electrons subtracts, is unchecked, as are the density, the permittivity and the bonds.", "properties": {}}, "caveats": ["The barriers rest on the dipoles of the film's faces, which the potential and the assumed amount of hydrogen set, and the standard errors leave that out. The potential feels no long-range field, and nothing keeps a film unpolarised. So a stack's barriers are for the film's middle, between faces whose own can differ by 2 eV. An insulator that is grown on a sheet may meet it quite differently, and its screening of the sheet's gap isn't included.", "A stack has a gap if r²SCAN gives it over 0.3 eV at its one k-point. The others are averaged in, and the mean is unsound if they are the majority.", "By our own rule, a cell is partly crystallised if its cations' strongest Bragg peak is over half a perfect crystal's. Glassy ones have 0.15 to 0.4 of it, and some lie between.", "The hybrid's gaps of these glasses can miss those of real films by about 2 eV either way. Silica's is 9.9 eV against a measured 8.9 (Afanas'ev and Stesmans, 2000).", "The quick quench leaves defects in some films, such as molecules of water, or silicon with under four anions."], "this_stack": {"electron_barrier_ev": 1.237, "hole_barrier_ev": 2.797, "r2scan_gap_at_one_k_point_ev": 2.282}, "mean_of_all_stacks": {"electron_barrier_ev": 1.65, "hole_barrier_ev": 2.384, "percent_with_a_gap": 100.0}, "partly_crystallised": true, "strongest_bragg_peak_of_the_cations": 0.543, "closest_pair_across_without_hydrogen": {"atoms": "Se–O", "angstrom": 2.98}, "hydrogens_on_no_anion": 0, "oxygens_with_two_or_more_hydrogens": 0, "quench_ps": 14.1, "structure_from_learned_potential": {"lattice_angstrom": [[11.424, 0.0, 0.0], [-5.712, 9.894, 0.0], [0.0, 0.0, 25.04]], "sites_fractional": [["W", 0.1591, 0.6715, 0.0782], ["Se", 0.8259, 0.3374, 0.0116], ["Se", 0.8258, 0.3376, 0.1437], ["W", 0.3258, 0.0048, 0.0788], ["Se", 0.9934, 0.6727, 0.0115], ["Se", 0.9928, 0.6719, 0.1442], ["W", 0.158, 0.1704, 0.0793], ["Se", 0.8264, 0.8387, 0.0119], ["Se", 0.8255, 0.8381, 0.1449], ["W", 0.3253, 0.5058, 0.0789], ["Se", 0.9931, 0.1708, 0.0121], ["Se", 0.9918, 0.1715, 0.1454], ["W", 0.4922, 0.8385, 0.0781], ["Se", 0.1596, 0.5049, 0.0119], ["Se", 0.158, 0.5047, 0.1447], ["W", 0.4926, 0.3374, 0.0787], ["Se", 0.1597, 0.0055, 0.0123], ["Se", 0.1593, 0.0044, 0.1455], ["W", 0.6594, 0.6726, 0.0782], ["Se", 0.3249, 0.3376, 0.0137], ["Se", 0.3265, 0.339, 0.1452], ["W", 0.826, 0.005, 0.0785], ["Se", 0.4919, 0.671, 0.0119], ["Se", 0.4927, 0.6728, 0.1443], ["W", 0.6582, 0.1705, 0.078], ["Se", 0.3257, 0.8386, 0.012], ["Se", 0.3256, 0.8376, 0.1449], ["W", 0.8272, 0.5053, 0.0775], ["Se", 0.492, 0.1713, 0.012], ["Se", 0.4929, 0.1716, 0.1449], ["W", 0.993, 0.839, 0.0784], ["Se", 0.6587, 0.5045, 0.0119], ["Se", 0.6607, 0.5055, 0.1434], ["W", 0.9929, 0.3377, 0.0781], ["Se", 0.6595, 0.0045, 0.0117], ["Se", 0.6584, 0.0044, 0.1445], ["O", 0.0464, 0.5719, 0.3757], ["O", 0.2315, 0.1493, 0.5627], ["O", 0.2503, 0.0529, 0.4679], ["Sc", 0.0853, 0.685, 0.5898], ["O", 0.226, 0.3333, 0.7772], ["Sc", 0.485, 0.2644, 0.7079], ["O", 0.0961, 0.1976, 0.6742], ["O", 0.0266, 0.9876, 0.3139], ["O", 0.8487, 0.1246, 0.4784], ["Sc", 0.9642, 0.7278, 0.7222], ["O", 0.5172, 0.6152, 0.4426], ["O", 0.1486, 0.7813, 0.5127], ["O", 0.1459, 0.3331, 0.4947], ["O", 0.9846, 0.3971, 0.4435], ["O", 0.5647, 0.3322, 0.63], ["O", 0.2957, 0.3969, 0.6188], ["Zr", 0.6298, 0.1573, 0.3194], ["O", 0.5539, 0.5221, 0.3468], ["Zr", 0.3105, 0.0152, 0.5387], ["Zr", 0.8392, 0.4485, 0.3993], ["Sc", 0.6826, 0.6209, 0.4089], ["Zr", 0.9581, 0.7707, 0.4972], ["Sc", 0.6337, 0.0742, 0.4563], ["O", 0.4181, 0.965, 0.4793], ["Zr", 0.3079, 0.9702, 0.4079], ["O", 0.3892, 0.3864, 0.8863], ["O", 0.9544, 0.5953, 0.6575], ["Zr", 0.402, 0.3905, 0.8093], ["O", 0.0659, 0.5135, 0.5423], ["O", 0.9842, 0.5736, 0.7608], ["Zr", 0.9153, 0.1954, 0.6613], ["Zr", 0.9386, 0.2256, 0.3969], ["O", 0.8195, 0.2864, 0.354], ["O", 0.7391, 0.2874, 0.4599], ["O", 0.9086, 0.6807, 0.5671], ["Sc", 0.3155, 0.4612, 0.4463], ["O", 0.7096, 0.4684, 0.71], ["O", 0.9783, 0.9612, 0.5035], ["O", 0.277, 0.5911, 0.2691], ["O", 0.7612, 0.7311, 0.4806], ["O", 0.5896, 0.9252, 0.7923], ["Zr", 0.9771, 0.8011, 0.3385], ["O", 0.6291, 0.4227, 0.4264], ["O", 0.267, 0.6683, 0.7888], ["Sc", 0.23, 0.4641, 0.5588], ["O", 0.1718, 0.8151, 0.7242], ["O", 0.7988, 0.7545, 0.2845], ["O", 0.0513, 0.4037, 0.6985], ["O", 0.3233, 0.326, 0.31], ["O", 0.9065, 0.5848, 0.4623], ["O", 0.3122, 0.5606, 0.3713], ["Sc", 0.769, 0.0107, 0.5669], ["O", 0.7536, 0.0607, 0.2781], ["Sc", 0.1459, 0.1535, 0.4836], ["O", 0.1211, 0.7683, 0.2933], ["O", 0.9983, 0.8953, 0.683], ["O", 0.7741, 0.0308, 0.3825], ["Zr", 0.7572, 0.5215, 0.6198], ["Sc", 0.4461, 0.8236, 0.5246], ["O", 0.8211, 0.0503, 0.7191], ["O", 0.7884, 0.283, 0.6617], ["O", 0.2969, 0.2909, 0.4175], ["O", 0.4807, 0.2806, 0.7866], ["O", 0.5956, 0.879, 0.4619], ["O", 0.6703, 0.1098, 0.5386], ["O", 0.3101, 0.6588, 0.4697], ["Sc", 0.4651, 0.3182, 0.3675], ["O", 0.316, 0.1088, 0.358], ["Zr", 0.7528, 0.8941, 0.32], ["Zr", 0.8959, 0.3154, 0.5194], ["O", 0.5331, 0.0847, 0.3876], ["O", 0.427, 0.9601, 0.5904], ["Sc", 0.111, 0.6071, 0.4655], ["O", 0.5386, 0.545, 0.2449], ["Sc", 0.8311, 0.9432, 0.4477], ["Sc", 0.6354, 0.0413, 0.7205], ["Zr", 0.6291, 0.5966, 0.7228], ["Sc", 0.6426, 0.3666, 0.5028], ["O", 0.7211, 0.6624, 0.6471], ["Zr", 0.1539, 0.6194, 0.7161], ["Zr", 0.6914, 0.5437, 0.2826], ["O", 0.7144, 0.2287, 0.766], ["O", 0.3947, 0.4596, 0.5226], ["Zr", 0.3165, 0.9353, 0.6694], ["Zr", 0.3996, 0.525, 0.2982], ["O", 0.0916, 0.8438, 0.404], ["Sc", 0.8429, 0.4048, 0.7254], ["O", 0.6252, 0.5022, 0.5524], ["Zr", 0.161, 0.1659, 0.3491], ["O", 0.5634, 0.771, 0.3329], ["O", 0.1769, 0.9095, 0.6043], ["O", 0.0282, 0.1035, 0.4152], ["O", 0.9373, 0.2302, 0.5808], ["O", 0.5936, 0.7545, 0.6986], ["O", 0.8259, 0.51, 0.2475], ["Zr", 0.1102, 0.0478, 0.6341], ["Sc", 0.4644, 0.7347, 0.7637], ["O", 0.7707, 0.3702, 0.563], ["O", 0.2347, 0.7198, 0.6435], ["Sc", 0.4417, 0.7407, 0.6443], ["Zr", 0.2402, 0.383, 0.7006], ["Sc", 0.461, 0.7462, 0.4057], ["Zr", 0.6208, 0.176, 0.6071], ["O", 0.8221, 0.8242, 0.3842], ["O", 0.0656, 0.2727, 0.338], ["O", 0.3631, 0.6598, 0.5729], ["O", 0.6917, 0.0438, 0.6352], ["O", 0.3294, 0.8102, 0.3748], ["O", 0.6126, 0.8173, 0.5639], ["O", 0.445, 0.8672, 0.7043], ["O", 0.3251, 0.5931, 0.7024], ["Zr", 0.2071, 0.6499, 0.3301], ["Sc", 0.5807, 0.6431, 0.5236], ["O", 0.6074, 0.3215, 0.3158], ["Sc", 0.8119, 0.88, 0.6863], ["O", 0.5162, 0.5965, 0.7901], ["O", 0.8074, 0.7454, 0.7497], ["O", 0.5149, 0.1078, 0.6825], ["O", 0.4848, 0.2089, 0.5398], ["O", 0.9022, 0.0037, 0.6203], ["O", 0.4382, 0.4172, 0.7095], ["O", 0.2906, 0.1087, 0.6761], ["O", 0.4999, 0.0358, 0.265], ["Sc", 0.4174, 0.3399, 0.5802], ["O", 0.8202, 0.5956, 0.3557], ["H", 0.5138, 0.9866, 0.2369], ["H", 0.8445, 0.1334, 0.2712], ["H", 0.1704, 0.8306, 0.2649], ["H", 0.8574, 0.4703, 0.2216], ["H", 0.6678, 0.9498, 0.814], ["H", 0.6631, 0.2286, 0.7967], ["H", 0.2314, 0.7033, 0.8151], ["H", 0.3734, 0.3752, 0.924]]}, "structure_after_r2scan": {"lattice_angstrom": [[11.424, 0.0, 0.0], [-5.712, 9.894, 0.0], [0.0, 0.0, 25.04]], "sites_fractional": [["W", 0.1445, 0.6716, 0.0767], ["Se", 0.8115, 0.3375, 0.01], ["Se", 0.8112, 0.3377, 0.1428], ["W", 0.3117, 0.0058, 0.0773], ["Se", 0.9788, 0.6727, 0.0098], ["Se", 0.9784, 0.6719, 0.1432], ["W", 0.1437, 0.1708, 0.0781], ["Se", 0.8112, 0.8384, 0.0104], ["Se", 0.8109, 0.8379, 0.1439], ["W", 0.3113, 0.5063, 0.0778], ["Se", 0.9784, 0.1709, 0.0106], ["Se", 0.977, 0.1714, 0.1444], ["W", 0.4778, 0.8378, 0.0768], ["Se", 0.1451, 0.5049, 0.0103], ["Se", 0.1435, 0.5051, 0.144], ["W", 0.4787, 0.3384, 0.0772], ["Se", 0.145, 0.0059, 0.0108], ["Se", 0.1444, 0.004, 0.1445], ["W", 0.6441, 0.6715, 0.0769], ["Se", 0.31, 0.3379, 0.0123], ["Se", 0.3121, 0.3391, 0.1444], ["W", 0.8112, 0.0049, 0.0772], ["Se", 0.4773, 0.671, 0.0102], ["Se", 0.4787, 0.6728, 0.1441], ["W", 0.6436, 0.171, 0.0767], ["Se", 0.3114, 0.8391, 0.0104], ["Se", 0.311, 0.8379, 0.1437], ["W", 0.8124, 0.5056, 0.0762], ["Se", 0.4774, 0.1718, 0.0102], ["Se", 0.4784, 0.1723, 0.1441], ["W", 0.9783, 0.8385, 0.077], ["Se", 0.6444, 0.5049, 0.0099], ["Se", 0.647, 0.5054, 0.1425], ["W", 0.9785, 0.3379, 0.0769], ["Se", 0.6446, 0.0046, 0.0102], ["Se", 0.6439, 0.0046, 0.1434], ["O", 0.0503, 0.5706, 0.3762], ["O", 0.2368, 0.1506, 0.5631], ["O", 0.2551, 0.0528, 0.4683], ["Sc", 0.0914, 0.6841, 0.5897], ["O", 0.2336, 0.3357, 0.7774], ["Sc", 0.4842, 0.2608, 0.7077], ["O", 0.1004, 0.1976, 0.6748], ["O", 0.025, 0.9876, 0.315], ["O", 0.8533, 0.125, 0.4783], ["Sc", 0.9669, 0.727, 0.7228], ["O", 0.5228, 0.6159, 0.443], ["O", 0.1554, 0.7816, 0.5127], ["O", 0.1506, 0.3339, 0.4936], ["O", 0.987, 0.3967, 0.4439], ["O", 0.5697, 0.3339, 0.6314], ["O", 0.2983, 0.3963, 0.6189], ["Zr", 0.6356, 0.1569, 0.3199], ["O", 0.5576, 0.5215, 0.3471], ["Zr", 0.315, 0.0156, 0.5392], ["Zr", 0.8425, 0.4473, 0.3994], ["Sc", 0.6871, 0.6214, 0.4089], ["Zr", 0.964, 0.7709, 0.4974], ["Sc", 0.6374, 0.0739, 0.4571], ["O", 0.4231, 0.9653, 0.4797], ["Zr", 0.3126, 0.9692, 0.4083], ["O", 0.3977, 0.3871, 0.8867], ["O", 0.9626, 0.5968, 0.6574], ["Zr", 0.4094, 0.393, 0.8096], ["O", 0.0693, 0.5129, 0.5422], ["O", 0.9893, 0.5742, 0.7607], ["Zr", 0.9209, 0.1979, 0.6615], ["Zr", 0.9442, 0.2254, 0.3979], ["O", 0.8259, 0.2866, 0.3545], ["O", 0.742, 0.2873, 0.4607], ["O", 0.9143, 0.6787, 0.5668], ["Sc", 0.3207, 0.4626, 0.4459], ["O", 0.7211, 0.4747, 0.7101], ["O", 0.9835, 0.9614, 0.5038], ["O", 0.2779, 0.5872, 0.2701], ["O", 0.7665, 0.7318, 0.4813], ["O", 0.5941, 0.9237, 0.7918], ["Zr", 0.9815, 0.8012, 0.3385], ["O", 0.6342, 0.4241, 0.427], ["O", 0.2719, 0.6688, 0.789], ["Sc", 0.2325, 0.4635, 0.5585], ["O", 0.1761, 0.8161, 0.7242], ["O", 0.8038, 0.7538, 0.2853], ["O", 0.0567, 0.4042, 0.6984], ["O", 0.3289, 0.3236, 0.3103], ["O", 0.9121, 0.5861, 0.4621], ["O", 0.3197, 0.5623, 0.3716], ["Sc", 0.7696, 0.0083, 0.5687], ["O", 0.7583, 0.0618, 0.2785], ["Sc", 0.1517, 0.1541, 0.484], ["O", 0.1214, 0.7639, 0.2933], ["O", 0.0023, 0.8956, 0.6833], ["O", 0.78, 0.0303, 0.3829], ["Zr", 0.7651, 0.5222, 0.6201], ["Sc", 0.4441, 0.8191, 0.5241], ["O", 0.8253, 0.0534, 0.7192], ["O", 0.793, 0.285, 0.6623], ["O", 0.3028, 0.2913, 0.418], ["O", 0.488, 0.283, 0.7863], ["O", 0.6006, 0.8786, 0.4631], ["O", 0.6775, 0.1126, 0.5391], ["O", 0.3135, 0.6568, 0.4697], ["Sc", 0.4696, 0.3175, 0.3676], ["O", 0.3203, 0.1084, 0.3588], ["Zr", 0.7611, 0.8964, 0.3196], ["Zr", 0.8982, 0.3135, 0.5197], ["O", 0.5389, 0.0862, 0.3884], ["O", 0.4312, 0.9599, 0.5905], ["Sc", 0.114, 0.6057, 0.4654], ["O", 0.5413, 0.5456, 0.2453], ["Sc", 0.8364, 0.9429, 0.4482], ["Sc", 0.6394, 0.0434, 0.7216], ["Zr", 0.6342, 0.5968, 0.7218], ["Sc", 0.6468, 0.3677, 0.5035], ["O", 0.729, 0.6644, 0.6469], ["Zr", 0.1588, 0.6218, 0.7162], ["Zr", 0.6939, 0.5437, 0.2831], ["O", 0.7108, 0.2283, 0.7667], ["O", 0.3992, 0.4619, 0.5232], ["Zr", 0.3202, 0.9348, 0.6694], ["Zr", 0.4018, 0.5224, 0.2981], ["O", 0.0966, 0.8427, 0.404], ["Sc", 0.8467, 0.4036, 0.7269], ["O", 0.6292, 0.5021, 0.5531], ["Zr", 0.1657, 0.1656, 0.3496], ["O", 0.5717, 0.7735, 0.3339], ["O", 0.1799, 0.9096, 0.6041], ["O", 0.0333, 0.1023, 0.4158], ["O", 0.9426, 0.2307, 0.5812], ["O", 0.5982, 0.7548, 0.698], ["O", 0.8232, 0.511, 0.2429], ["Zr", 0.113, 0.0477, 0.6341], ["Sc", 0.4684, 0.7338, 0.7634], ["O", 0.7748, 0.3715, 0.5636], ["O", 0.2407, 0.7235, 0.6439], ["Sc", 0.4481, 0.744, 0.6437], ["Zr", 0.244, 0.3843, 0.7009], ["Sc", 0.468, 0.7478, 0.405], ["Zr", 0.624, 0.1768, 0.6075], ["O", 0.8269, 0.8239, 0.3849], ["O", 0.0758, 0.2778, 0.3405], ["O", 0.3585, 0.6589, 0.574], ["O", 0.6947, 0.0448, 0.6358], ["O", 0.3341, 0.8097, 0.3756], ["O", 0.6098, 0.8141, 0.5659], ["O", 0.4502, 0.8683, 0.7044], ["O", 0.3302, 0.5949, 0.7021], ["Zr", 0.2109, 0.6491, 0.3304], ["Sc", 0.587, 0.6441, 0.5236], ["O", 0.6164, 0.3237, 0.3169], ["Sc", 0.8164, 0.8811, 0.688], ["O", 0.5229, 0.5975, 0.7896], ["O", 0.8109, 0.7463, 0.7501], ["O", 0.5177, 0.1078, 0.6826], ["O", 0.4902, 0.2089, 0.5414], ["O", 0.9048, 0.0033, 0.621], ["O", 0.4433, 0.4184, 0.709], ["O", 0.2934, 0.1084, 0.6765], ["O", 0.5008, 0.0326, 0.2683], ["Sc", 0.422, 0.3419, 0.5808], ["O", 0.8254, 0.596, 0.3557], ["H", 0.5032, 0.9801, 0.2388], ["H", 0.8449, 0.1314, 0.2652], ["H", 0.1569, 0.8091, 0.2596], ["H", 0.8708, 0.4621, 0.2399], ["H", 0.6688, 0.9512, 0.816], ["H", 0.6503, 0.2336, 0.7925], ["H", 0.2398, 0.7037, 0.8168], ["H", 0.3561, 0.3669, 0.9213]]}, "definitions": "The barrier for holes is the channel's valence edge less the insulator's, and that for electrons is the insulator's conduction edge less the channel's. By our own rule, the glass's valence edge passes over one filled level for every 20 anions, which in oxides usually puts it 0.2 to 0.7 eV under the highest, and with nitrogen can put it further. Its conduction edge passes over up to as many empty levels that are spread over fewer than ten atoms.", "run_times": ["r²SCAN and HSE06 on the channel in our DFT code, 2 runs (3 to 12 atoms): 24 to 45 s each on 16 vCPUs (AMD EPYC, Intel Xeon).", "melt, quench and vibrations of the glass with PET-MAD, 6 runs (99 atoms): 992 to 1,340 s each on 4 vCPUs (Intel Xeon).", "r²SCAN relaxation of the glass in our DFT code, 6 runs (99 atoms): 78 to 622 s each on 16 vCPUs (AMD EPYC, Intel Xeon).", "levels of the glass in our DFT code, once with HSE06 and twice with dielectric-dependent PBE0, 6 runs (99 atoms): 232 to 508 s each on 16 vCPUs (AMD EPYC, Intel Xeon).", "melt and quench of the film with PET-MAD, 16 runs (133 atoms): 1,274 to 2,651 s each on 4 vCPUs (AMD EPYC, Intel Xeon).", "relaxation of the sheet on the film with PET-MAD and D3, 16 runs (169 atoms): 392 to 756 s each on 4 vCPUs (AMD EPYC, Intel Xeon).", "r²SCAN+rVV10 relaxation of the stack in our DFT code, 16 runs (169 atoms): 79 to 287 s each on 16 vCPUs (AMD EPYC, Intel Xeon)."]}